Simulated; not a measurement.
{"formula": "CsCo2PdBr8", "space_group": "R-3", "property": "electric field gradients and quadrupole couplings", "method": {"name": "r²SCAN+U+rVV10 (U = 2.3 eV on Co)", "program": "dft", "known_error": "In our tests on 74 crystals, none a known magnet or with a U, 83 quadrupole couplings lay typically 10% from the measured ones, but small ones can be far off, and in four salts with nearly degenerate d orbitals Fe's Mössbauer splittings were mostly 1.6 to 3 times too large."}, "notes": ["The gradients are for atoms at rest. Vzz is the tensor's principal value of largest size. A coupling is the size of eQVzz/h, for the isotope's tabulated quadrupole moment Q (Stone, IAEA, INDC(NDS)-0833, 2021). A site's number counts its element's sites in the structure's order.", "The remaining notes are on the crystal's structure and ground state.", "r²SCAN+U+rVV10 can choose the wrong magnetic order, or give one to a crystal that really has none."], "caution": "The crystal's structure or ground state is in some doubt; see the notes after the results.", "structure": {"cell": {"a": 6.537, "c": 28.587}, "sites": [["Cs", "3a", 0, 0, 0], ["Co", "6c", 0, 0, 0.2418], ["Pd", "3b", 0, 0, 0.5], ["Br", "6c", 0, 0, 0.3239], ["Br", "18f", -0.0234, 0.307, 0.4476]], "relaxed_in": "r²SCAN+U+rVV10 (U = 2.3 eV on Co)", "starting_structure": "a calculated one from the Alexandria database"}, "values": {"sites": {"Cs": {"Vzz_1e21_V_per_m2": 6.05, "asymmetry": 0.24, "isotope": "133Cs", "quadrupole_coupling_size_MHz": 0.502, "highest_NQR_line_MHz": 0.107}, "Co": {"Vzz_1e21_V_per_m2": -1.36, "asymmetry": 0.55, "isotope": "59Co", "quadrupole_coupling_size_MHz": 13.8, "highest_NQR_line_MHz": 2.87}, "Pd": {"Vzz_1e21_V_per_m2": null}, "Br1": {"Vzz_1e21_V_per_m2": 22.3, "asymmetry": 0.1, "Vzz_axis": "along c (towards a neighbouring Co)", "isotope": "79Br", "quadrupole_coupling_size_MHz": 166, "highest_NQR_line_MHz": 83.2}, "Br2": {"Vzz_1e21_V_per_m2": 42.0, "asymmetry": 0.7, "isotope": "79Br", "quadrupole_coupling_size_MHz": 313, "highest_NQR_line_MHz": 169}}}, "ground_state": {"method": "r²SCAN+U+rVV10", "program": "dft", "energy_above_hull_meV_per_atom": 84, "magnetic_order": "ferrimagnetic"}, "notes_on_the_results": {"notes": ["In 10²¹ V/m², Vzz comes out as −9.75 (asymmetry 0.04) at Pd. That isn't given as a value, since it's what is left of large parts that cancel, on which our codes have disagreed.", "By Löwdin's projections, Br1's p orbital along the axis of Vzz holds 1.72 electrons, and the two across it 1.87 each on average; Br2's p orbital along the axis of Vzz holds 1.56 electrons, and the two across it 1.90 each on average. These counts move charge from anions to cations, so they compare only between sites with like neighbours, and to about 0.03 electron. In our tests such counts followed large changes of a gradient, but not always those of about 10%.", "The gradients are those of the magnetic state, whose order, uneven filling of the orbitals or slight distortion can give a site a gradient or an asymmetry that the structure's symmetry forbids. Where it makes a site's atoms differ, the largest is given. Vzz runs from +29.0 to +42.0 at Br2. An NQR line leaves out the hyperfine field of that order, which would split it.", "The remaining notes are on the crystal's structure and ground state.", "A distortion to a lower symmetry strains the crystal by up to 3.0% and shifts atoms by up to 0.07 Å, which is averaged out in the structure that is given.", "The electrons with a U may settle in several states, and this is the lowest that a search found in this cell.", "The crystal has moments on Pd, which has no U, and in our tests on such compounds so narrow a gap in r²SCAN+U+rVV10 was typically a seventh of HSE06's."]}, "run_times": {"this_property": ["r²SCAN+U+rVV10 single point with electric field gradients (24 atoms, 128 k-points, spin-polarised): 5.7 min on 16 vCPUs (Intel Xeon).", "r²SCAN+U+rVV10 single point (24 atoms, 128 k-points, spin-polarised): 6.9 min on 16 vCPUs (Intel Xeon).", "Together these used 3.3 vCPU-hours."]}}